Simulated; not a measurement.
{"series": "Wet etching of Si(OH)₃–OH, with 2 further water molecules", "what_changes": "the etchant", "about": "These values are gathered from the members' own records, and the series may have further members that aren't given here. A pair of members is compared in the methods that have both. The methods disagree on it if two put it in opposite orders, each by more than any stated margin, and it's otherwise too close to tell if one is within that margin. Signs are counted likewise. A percentage is null where the mean size is within the margin. Agreement between methods doesn't show that they're right.", "quantities": [{"quantity": "the free-energy barrier at 25 °C, in kJ/mol, as the largest rise from the separate reactants, their complex or an intermediate", "methods_and_checks": ["Each cluster is a free molecule, whose name gives the bond that breaks after a dash, or as atoms 1 and 2 of its SMILES, and one step's rate isn't a film's etch rate. The functionals' values are def2-TZVPD single points by PySCF 2.15.1, in SMD water unless another continuum is named, on B3LYP-D4's structures, which a learned potential proposed, and with B3LYP-D4's vibrations. Any CCSD(T) is Psi4 1.11's DLPNO, with MP2's correction to the basis limit and ωB97M-V's solvation. The separate reactants are the cluster alone, and the etchant with its waters, each at 1 mol/L but for water, which is pure. Every method's barrier is along the path whose top is the lowest found by ωB97M-V, though it may start from a minimum beside that path, and every method's highest free energy is on that same path, which needn't be the lowest by the other methods. These calculations missed their check against measurements. ωB97M-V's barriers are 13 kJ/mol (17%) off on average for molecules in water, and order 49 of 53 clearly different pairs rightly, but its differences are about as far off as the measured ones are large. Against films' etch rates it's 27 kJ/mol (30%) off for Si, Ge and their compounds, and 44 (54%) too low for metals' oxides. It orders only 24 of 35 clear pairs of films rightly, and wrongly makes nitride faster than silica in dilute HF, and Ge slower than Si in H₂O₂.", {"for": ["OH⁻", "H₃O⁺ (hydrolysis)"], "about": "Water's own path also runs in such a bath, so a barrier above water's doesn't mean that this etchant slows the step."}, {"for": ["H₃O⁺ (hydrolysis)"], "about": "H₃O⁺ has to stay beside the bond, and one of its own few waters attacks, so its barrier is probably higher than in a bath. "}], "members": [{"member": "water", "note": "Associative.", "ωB97M-V": 97.9, "PBE0-D3(BJ)": 91.2, "r²SCAN-D4": 82.4, "LC-ωPBE-D3(BJ)": 96.7, "CCSD(T)": 107.2, "ωB97M-V in C-PCM": 105.4}, {"member": "OH⁻", "note": "Associative.", "ωB97M-V": 45.8, "PBE0-D3(BJ)": 50.8, "r²SCAN-D4": 48.0, "CCSD(T)": 48.2, "ωB97M-V in C-PCM": 44.0}, {"member": "H₃O⁺ (hydrolysis)", "note": "Associative.", "PBE0-D3(BJ)": 57.8, "r²SCAN-D4": 55.5, "LC-ωPBE-D3(BJ)": 59.3, "CCSD(T)": 60.8}, {"member": "HF", "note": "Associative.", "ωB97M-V": 65.5, "PBE0-D3(BJ)": 66.6, "r²SCAN-D4": 56.1, "LC-ωPBE-D3(BJ)": 70.0, "CCSD(T)": 75.4, "ωB97M-V in C-PCM": 77.1}, {"member": "F⁻", "note": "Associative.", "ωB97M-V": 64.7, "PBE0-D3(BJ)": 67.1, "r²SCAN-D4": 61.5, "LC-ωPBE-D3(BJ)": 71.7, "CCSD(T)": 64.0, "ωB97M-V in C-PCM": 62.4}, {"member": "HF₂⁻", "note": "Associative.", "ωB97M-V": 51.1, "PBE0-D3(BJ)": 56.4, "r²SCAN-D4": 50.0, "LC-ωPBE-D3(BJ)": 59.2, "CCSD(T)": 54.4, "ωB97M-V in C-PCM": 51.3}, {"member": "H₃PO₄", "note": "Associative.", "ωB97M-V": 59.7, "PBE0-D3(BJ)": 53.7, "r²SCAN-D4": 48.1, "LC-ωPBE-D3(BJ)": 56.7, "CCSD(T)": 65.5, "ωB97M-V in C-PCM": 56.0}]}, {"quantity": "the path's highest free energy above the separate reactants at 25 °C, in kJ/mol", "methods_and_checks": ["Each cluster is a free molecule, whose name gives the bond that breaks after a dash, or as atoms 1 and 2 of its SMILES, and one step's rate isn't a film's etch rate. The functionals' values are def2-TZVPD single points by PySCF 2.15.1, in SMD water unless another continuum is named, on B3LYP-D4's structures, which a learned potential proposed, and with B3LYP-D4's vibrations. Any CCSD(T) is Psi4 1.11's DLPNO, with MP2's correction to the basis limit and ωB97M-V's solvation. The separate reactants are the cluster alone, and the etchant with its waters, each at 1 mol/L but for water, which is pure. Every method's barrier is along the path whose top is the lowest found by ωB97M-V, though it may start from a minimum beside that path, and every method's highest free energy is on that same path, which needn't be the lowest by the other methods. These calculations missed their check against measurements. ωB97M-V's barriers are 13 kJ/mol (17%) off on average for molecules in water, and order 49 of 53 clearly different pairs rightly, but its differences are about as far off as the measured ones are large. Against films' etch rates it's 27 kJ/mol (30%) off for Si, Ge and their compounds, and 44 (54%) too low for metals' oxides. It orders only 24 of 35 clear pairs of films rightly, and wrongly makes nitride faster than silica in dilute HF, and Ge slower than Si in H₂O₂.", {"for": ["OH⁻", "H₃O⁺ (hydrolysis)"], "about": "Water's own path also runs in such a bath, so a barrier above water's doesn't mean that this etchant slows the step."}, {"for": ["H₃O⁺ (hydrolysis)"], "about": "H₃O⁺ has to stay beside the bond, and one of its own few waters attacks, so its barrier is probably higher than in a bath. "}], "members": [{"member": "water", "ωB97M-V": 97.9, "PBE0-D3(BJ)": 91.2, "r²SCAN-D4": 82.4, "LC-ωPBE-D3(BJ)": 96.7, "CCSD(T)": 107.2, "ωB97M-V in C-PCM": 105.4}, {"member": "OH⁻", "ωB97M-V": 27.9, "PBE0-D3(BJ)": 32.7, "r²SCAN-D4": 26.1, "LC-ωPBE-D3(BJ)": 34.4, "CCSD(T)": 30.2, "ωB97M-V in C-PCM": 19.5}, {"member": "H₃O⁺ (hydrolysis)", "PBE0-D3(BJ)": 57.8, "r²SCAN-D4": 55.5, "LC-ωPBE-D3(BJ)": 59.3, "CCSD(T)": 60.8}, {"member": "HF", "ωB97M-V": 65.5, "PBE0-D3(BJ)": 66.6, "r²SCAN-D4": 56.1, "LC-ωPBE-D3(BJ)": 70.0, "CCSD(T)": 75.4, "ωB97M-V in C-PCM": 77.1}, {"member": "F⁻", "ωB97M-V": 62.3, "PBE0-D3(BJ)": 60.7, "r²SCAN-D4": 49.9, "LC-ωPBE-D3(BJ)": 71.7, "CCSD(T)": 62.6, "ωB97M-V in C-PCM": 54.6}, {"member": "HF₂⁻", "ωB97M-V": 51.1, "PBE0-D3(BJ)": 56.4, "r²SCAN-D4": 50.0, "LC-ωPBE-D3(BJ)": 59.2, "CCSD(T)": 54.4, "ωB97M-V in C-PCM": 51.3}, {"member": "H₃PO₄", "ωB97M-V": 59.7, "PBE0-D3(BJ)": 53.7, "r²SCAN-D4": 48.1, "LC-ωPBE-D3(BJ)": 56.7, "CCSD(T)": 65.5, "ωB97M-V in C-PCM": 56.0}]}, {"quantity": "the free energy of the whole reaction with the neutral reagent, between separate molecules with no explicit water at 25 °C, in kJ/mol", "methods_and_checks": ["Each cluster is a free molecule, whose name gives the bond that breaks after a dash, or as atoms 1 and 2 of its SMILES, and one step's rate isn't a film's etch rate. The functionals' values are def2-TZVPD single points by PySCF 2.15.1, in SMD water unless another continuum is named, on B3LYP-D4's structures, which a learned potential proposed, and with B3LYP-D4's vibrations. Any CCSD(T) is Psi4 1.11's DLPNO, with MP2's correction to the basis limit and ωB97M-V's solvation. The separate reactants are the cluster alone, and the etchant with its waters, each at 1 mol/L but for water, which is pure.", "Against eight measured equilibria, ωB97M-V's net reactions are 28 kJ/mol (109%) too favourable for the four in which HF replaces a borate's OH, and 6 (47%) off on average for the rest.", {"for": ["HF"], "about": "Against the NBS tables (Wagman et al., J. Phys. Chem. Ref. Data 11, Suppl. 2, 1982), ωB97M-V in SMD hydrates a lone HF 14 kJ/mol (43%) too weakly, and a water 4 kJ/mol (16%) too strongly, which by itself makes the side with HF too high."}], "members": [{"member": "HF", "ωB97M-V": -34.2, "PBE0-D3(BJ)": -32.8, "r²SCAN-D4": -36.2, "LC-ωPBE-D3(BJ)": -33.0, "CCSD(T)": -35.1, "ωB97M-V in C-PCM": -31.8}, {"member": "H₃PO₄", "ωB97M-V": 7.4, "PBE0-D3(BJ)": 7.0, "r²SCAN-D4": 8.4, "LC-ωPBE-D3(BJ)": 5.6, "CCSD(T)": 5.8, "ωB97M-V in C-PCM": 5.6}], "agreement": {"margin": 4.0, "all methods": {"on_each_member's_sign": {"agree": 2, "disagree": 0}, "on_each_pair's_order": {"agree": 1, "disagree": 0}}, "PBE0-D3(BJ) against ωB97M-V": {"on_each_member's_sign": {"agree": 2, "disagree": 0}, "on_each_pair's_order": {"agree": 1, "disagree": 0}, "mean_difference": 0.5, "mean_absolute_difference_as_percent_of_the_mean_size": 4.3, "mean_absolute_difference_in_changes_between_members_as_percent_of_their_mean_size": 4.3}, "r²SCAN-D4 against ωB97M-V": {"on_each_member's_sign": {"agree": 2, "disagree": 0}, "on_each_pair's_order": {"agree": 1, "disagree": 0}, "mean_difference": -0.5, "mean_absolute_difference_as_percent_of_the_mean_size": 7.2, "mean_absolute_difference_in_changes_between_members_as_percent_of_their_mean_size": 7.2}, "LC-ωPBE-D3(BJ) against ωB97M-V": {"on_each_member's_sign": {"agree": 2, "disagree": 0}, "on_each_pair's_order": {"agree": 1, "disagree": 0}, "mean_difference": -0.3, "mean_absolute_difference_as_percent_of_the_mean_size": 7.2, "mean_absolute_difference_in_changes_between_members_as_percent_of_their_mean_size": 7.2}, "CCSD(T) against ωB97M-V": {"on_each_member's_sign": {"agree": 2, "disagree": 0}, "on_each_pair's_order": {"agree": 1, "disagree": 0}, "mean_difference": -1.25, "mean_absolute_difference_as_percent_of_the_mean_size": 6.0, "mean_absolute_difference_in_changes_between_members_as_percent_of_their_mean_size": 1.7}, "ωB97M-V in C-PCM against ωB97M-V": {"on_each_member's_sign": {"agree": 2, "disagree": 0}, "on_each_pair's_order": {"agree": 1, "disagree": 0}, "mean_difference": 0.3, "mean_absolute_difference_as_percent_of_the_mean_size": 10.1, "mean_absolute_difference_in_changes_between_members_as_percent_of_their_mean_size": 10.1}}}]}